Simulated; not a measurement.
{"formula": "MnAl2TeO8", "space_group": "Cmmm", "property": "relaxed structure and formation energy", "method": {"name": "r²SCAN+U (U = 1.7 eV on Mn)", "program": "dft", "known_error": "On oxides and halides with a U in our tests, it missed measured formation enthalpies by 0.03 eV per atom and volumes by 1% on average. Its competing phases and elements may have used any of our builds. Put on one zero, their energies agreed within 0.13 meV per atom in nine of ten, but about one magnetic run in fifty ended in another state."}, "notes": ["A learned potential took the relaxation's first steps, and DFT finished it. No distortion of lower symmetry was looked for, except any that an order of spins or orbitals brings, so the crystal may be unstable against one.", "The values with spin–orbit coupling rest on a further run, with no atom moved and the spins started along c. All the others leave it out.", "The hull is built from a list of measured and predicted phases of these elements, in the same method. Most of those were relaxed by a learned potential and then loosely by DFT, which in a few left the potential's cell as it was.", "The energies of the metals with a U, and of O₂, F₂ and Cl₂, each have a shift that is fitted to measured formation enthalpies.", "A label such as O1 counts that element's sites, in the structure's order.", "The formation energy is relative to Mn's fitted energy, fcc Al, trigonal Te and O₂'s fitted energy.", "Our list of phases has no other structure of this formula, so none was compared.", "Its gap is called direct or indirect in the zone of the magnetic cell, which is twice as large as the crystal's primitive cell and folds its bands.", "In our tests on oxides, the gap in r²SCAN with a U missed measured ones by 0.5 eV on average, and was about as often too wide as too narrow.", "r²SCAN+U can choose the wrong magnetic order, or give one to a crystal that really has none."], "values": {"formation_energy_eV_per_atom": -2.278, "energy_above_hull_meV_per_atom": 40, "band_gap_eV": 1.67, "gap_is_direct": false, "least_direct_gap_eV": 1.72, "density_g_per_cm3": 5.25, "volume_Å3_per_atom": 9.61, "magnetic_order": "antiferromagnetic", "kind_of_order_is_decided_in_this_method": true, "net_moment_μB_per_formula_unit": 0.0, "formation_energy_with_spin_orbit_eV_per_atom": -2.273, "band_gap_with_spin_orbit_eV": 1.67, "dimensions_of_bonding": 3, "is_polar": false, "nearest_neighbours_Å": {"Al–O": 1.85, "Mn–O": 1.87, "Te–O": 1.91}, "neighbours": {"Mn": "6 O (2 at 1.87 and 4 at 1.92 Å) [MnO₆ octahedron, angles 81 to 99°]", "Al": "6 O (2 at 1.85, 2 at 1.92 and 2 at 1.96 Å) [AlO₆ octahedron, angles 75 to 101°]", "Te": "6 O (2 at 1.91 and 4 at 1.92 Å) [TeO₆ octahedron, angles 81 to 99°]", "O1": "2 Al at 1.85 Å and 1 Mn at 1.87 Å", "O2": "1 Te at 1.91 Å and 2 Al at 1.92 Å", "O3": "1 Mn at 1.92 Å, 1 Te at 1.92 Å and 1 Al at 1.96 Å"}, "shortest_distances_of_other_pairs_Å": {"Al–Al": 2.79, "Mn–Al": 3.39}, "lowest_mixture_of_other_formulas": [{"formula": "Al2TeO6", "space_group": "P4_2/mnm", "share_of_atoms": 0.75, "formation_energy_eV_per_atom": -2.479, "structure_is_by_analogy": true}, {"formula": "MnO2", "space_group": "P4_2/mnm", "share_of_atoms": 0.25, "formation_energy_eV_per_atom": -1.836, "structure_is_from": "the Materials Project"}], "energy_above_that_mixture_meV_per_atom": 40}, "structure": {"cell": {"a": 6.172, "b": 6.412, "c": 5.829}, "sites": [["Mn", "2a", 0, 0, 0], ["Al", "4l", 0, 0.5, 0.2395], ["Te", "2d", 0, 0, 0.5], ["O", "4g", 0.3037, 0, 0], ["O", "4h", 0.3097, 0, 0.5], ["O", "8n", 0, 0.1951, 0.2498]], "relaxed_in": "r²SCAN+U (U = 1.7 eV on Mn)", "before_relaxation": {"source": "a calculated one from the Alexandria database", "space_group": "Cmmm", "cell": {"a": 6.245, "b": 6.505, "c": 5.908}, "sites": [["Mn", "2a", 0, 0, 0], ["Al", "4l", 0, 0.5, 0.2397], ["Te", "2d", 0, 0, 0.5], ["O", "4g", 0.3059, 0, 0], ["O", "4h", 0.3112, 0, 0.5], ["O", "8n", 0, 0.1952, 0.2503]]}}, "notes_on_the_results": {"notes": ["Through its 6 O, Mn shares edges with 2 Te, and corners with 8 Al. Through its 6 O, Al shares edges with 2 Al, and corners with 4 Mn and 4 Te. Through its 6 O, Te shares edges with 2 Mn, and corners with 8 Al.", "Occupations of the d shells' natural orbitals, out of 1 for each spin, with U = 1.7 eV on Mn: Mn, majority 1.00, 0.99 × 2, 0.49, 0.46 and minority 0.34, 0.30, 0.17, 0.13, 0.05."]}, "run_times": {"relaxation_and_ground_state": ["The learned potential PET-OMat, first guess at the structure, which DFT may not use (12 atoms): 11 s on 4 vCPUs (AMD EPYC).", "r²SCAN+U single point, 11 runs: from 8 s (12 atoms, 60 k-points, light settings) to 26 s (12 atoms, 360 k-points, spin-polarised) on 4 vCPUs (AMD EPYC), summing to 2.3 min.", "r²SCAN+U single point, 2 runs (spin-polarised): 10 s (12 atoms, 420 k-points) and 16 s (24 atoms, 210 k-points) on 16 vCPUs (AMD EPYC).", "r²SCAN+U relaxation (12 atoms, 96 k-points, spin-polarised, 6 steps): 11 s on 16 vCPUs (AMD EPYC).", "r²SCAN+U single point with band energies, 3 runs (24 atoms, spin-polarised): from 9 s (30 k-points, bands at 11 k-points) to 28 s (210 k-points, bands at 96 k-points) on 16 vCPUs (AMD EPYC), summing to 52 s.", "r²SCAN+U+SOC single point with band energies (24 atoms, 30 k-points, bands at 11 k-points): 69 s on 16 vCPUs (AMD EPYC).", "Together these used 52 vCPU-minutes."]}}